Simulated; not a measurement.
{"formula": "Mg2Al4Si5O18", "space_group": "Cccm", "property": "surface energy and band edges", "of": {"face": "(0 0 1)", "terminations": ["half a plane of O, with 2 O at 0.09 Å beneath it as cut", "half a plane of O, with Al2Si4O6 at 1.32 Å beneath it as cut"]}, "method": {"name": "r²SCAN on a slab", "program": "dft"}, "notes": ["The cut leaves half of one plane on each side, and a face that ends in a whole plane can have very different values.", "The cut breaks 4.8 Al–O (1.76 to 1.77 Å), 2.4 Mg–O (2.10 to 2.11 Å) and 2.4 Si–O (1.64 Å) bonds per nm², for the two new faces together.", "The slab's two sides differ, so its energy and stress are their means, and any pair of numbers is in the order of the terminations.", "The slab is bare and stoichiometric. A learned potential (PET-OMat) chose its cut.", "The remaining notes are on the crystal's structure and ground state.", "The gap in r²SCAN is typically 20 to 30% too narrow, by our tests."], "caution": "Some of these results are doubtful; see the notes after them.", "values": {"mean_surface_energy_J_per_m2": null, "ionisation_energy_eV": null, "electron_affinity_eV": null}, "structure": {"cell": {"a": 9.721, "b": 17.09, "c": 9.37}, "sites": [["Mg", "8h", 0, 0.1624, 0.25], ["Al", "8k", 0.25, 0.25, 0.25], ["Al", "8l", 0.1916, 0.0508, 0], ["Si", "4a", 0, 0, 0.25], ["Si", "8l", 0.0781, 0.3071, 0], ["Si", "8l", 0.2381, 0.6355, 0], ["O", "8l", 0.0797, 0.6648, 0], ["O", "8l", 0.1851, 0.3774, 0], ["O", "8l", 0.2499, 0.5435, 0], ["O", "16m", 0.0836, 0.0625, 0.1511], ["O", "16m", 0.1028, 0.2524, 0.1413], ["O", "16m", 0.189, 0.1737, 0.3584]], "relaxed_in": "r²SCAN", "starting_structure": "a calculated one from the Materials Project", "slab": {"atoms": 174, "thickness_A": 28.1, "surface_cell": {"a": 9.72, "b": 9.83, "gamma": 60.4}}}, "ground_state": {"method": "r²SCAN", "program": "dft", "energy_above_hull_meV_per_atom": 0, "magnetic_order": "none"}, "notes_on_the_results": {"notes": ["As cut, the slab has an electric field inside, from a polar cut or from charge that passes between its sides, and it wasn't relaxed. Another termination of this face needn't have one. Such a field tilts a slab's levels, and makes its energy depend on its thickness. So its figures are unreliable, and none is given as a value.", "The remaining notes are on the crystal's structure and ground state.", "Learned potentials relaxed some other structures of this formula and put them higher, and DFT didn't calculate them, so one may still be lower."], "on_the_method": {"known_error": "None applies, since it gives no value."}}, "run_times": {"this_property": ["The learned potential PET-OMat, first guess at the structure, which DFT may not use (58 atoms): 10 s on 4 vCPUs (Intel Xeon).", "The learned potential PET-OMat, screening and relaxations of candidate slabs, 6 runs: from 3.3 min (at most 128 atoms, 1 face) to 25 min (at most 200 atoms, 7 faces) on 16 vCPUs, summing to 53 min.", "r²SCAN relaxation in a fixed cell (174 atoms, 2 k-points, cell with vacuum, 8 steps): 6 s on one H100 GPU.", "r²SCAN single point (174 atoms, 6 k-points, cell with vacuum): 5 s on one H100 GPU.", "r²SCAN single point (58 atoms, 30 k-points): 41 s on 4 vCPUs (Intel Xeon Platinum 8488C).", "r²SCAN single point, 22 runs: from 9 s (58 atoms, 3×3×3 k-mesh) to 8.1 min (174 atoms, 36 k-points, cell with vacuum) on 16 vCPUs (AMD EPYC), summing to 29 min.", "r²SCAN relaxation in a fixed cell, 8 runs (4 k-points, cell with vacuum): from 41 s (116 atoms, 5 steps) to 97 s (174 atoms, 7 steps) on 16 vCPUs (AMD EPYC), summing to 9.7 min.", "r²SCAN single point with band energies, 5 runs: from 11 s (58 atoms, 3×3×3 k-mesh, bands at 1 k-point) to 3.3 min (174 atoms, 6 k-points, bands at 14 k-points, cell with vacuum) on 16 vCPUs (AMD EPYC), summing to 11 min.", "r²SCAN single point with band energies (58 atoms, 8 k-points, bands at 1 k-point): 18 s on 4 vCPUs (AMD EPYC).", "HSE06 single point with band energies (58 atoms, 8 k-points, bands at 1 k-point): 22 s on 32 vCPUs (AMD EPYC).", "HSE06 single point, 4 runs (116 atoms, cell with vacuum): from 95 s (2 k-points) to 3.1 min (4 k-points) on 16 vCPUs (AMD EPYC), summing to 8.0 min.", "Together these used 30 vCPU-hours and 11 s of an H100.", "These runs were for 7 cuts of its faces together."]}}